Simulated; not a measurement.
{"formula": "PdAu6Zn2", "space_group": "C2/m", "property": "Mössbauer parameters", "of": {"nucleus": "197Au"}, "method": {"name": "r²SCAN", "program": "dft", "known_error": "Those of linear gold(I) were 11 to 38% too small, and those of square-planar gold(III) up to 1.9 mm/s off, most of all where the measured one is near zero."}, "notes": ["Spin–orbit coupling is left out, which can move the gradients at and beside Au. In our tests it moved some heavy elements' by next to nothing, and Bi's in Bi₂Se₃ by over half."], "structure": {"cell": {"a": 7.603, "b": 4.848, "c": 8.379, "beta": 102.74}, "sites": [["Pd", "2a", 0, 0, 0], ["Au", "4i", 0.0271, 0, 0.342], ["Au", "4i", 0.3241, 0, 0.8888], ["Au", "4i", 0.351, 0, 0.234], ["Zn", "4i", 0.3229, 0, 0.5704]], "relaxed_in": "r²SCAN", "starting_structure": "a calculated one from the Alexandria database"}, "values": {"sites": {"Au1": {"isomer_shift_mm_per_s": null, "quadrupole_splitting_mm_per_s": -0.81, "Vzz_1e21_V_per_m2": -7.29, "asymmetry": 0.57, "Vzz_axis": "at 26° to its shortest bond (to Zn)"}, "Au2": {"isomer_shift_mm_per_s": null, "quadrupole_splitting_mm_per_s": 0.79, "Vzz_1e21_V_per_m2": 6.88, "asymmetry": 0.69, "Vzz_axis": "along c (along its bonds to Au and Zn)"}, "Au3": {"isomer_shift_mm_per_s": null, "quadrupole_splitting_mm_per_s": 0.9, "Vzz_1e21_V_per_m2": 8.0, "asymmetry": 0.64, "Vzz_axis": "along c (along its bonds to Au and Zn)"}}}, "ground_state": {"method": "r²SCAN", "program": "dft", "energy_above_hull_meV_per_atom": 88, "magnetic_order": "none"}, "notes_on_the_results": {"notes": ["The parameters are for atoms at rest. Velocities are for the γ ray of 77.3 keV. The splitting has the sign of eQVzz, for the ground level's tabulated quadrupole moment Q of +547 mb (Stone, IAEA, INDC(NDS)-0833, 2021). A site's number counts its element's sites in the structure's order.", "At Au1 the isomer shift comes out as +1.36 mm/s.", "At Au2 the isomer shift comes out as +0.32 mm/s.", "At Au3 the isomer shift comes out as +0.54 mm/s.", "By Löwdin's projections in the DFT code, Au1's d orbitals hold 9.76 electrons, and dxy + dx²−y² − (dxz + dyz)/2 − dz² is +0.01, with z along the axis of Vzz; Au2's d orbitals hold 9.77 electrons, and dxy + dx²−y² − (dxz + dyz)/2 − dz² is 0.00, with z along the axis of Vzz; Au3's d orbitals hold 9.77 electrons, and dxy + dx²−y² − (dxz + dyz)/2 − dz² is −0.01, with z along the axis of Vzz. These counts move charge from anions to cations, so they compare only between sites with like neighbours, and to about 0.03 electron. A positive imbalance makes Vzz more positive, but uneven p orbitals, which aren't counted, often outweigh it.", "The isomer shift is against a source in Pt, from the density at the nucleus by a straight line that is fitted to the measured shifts of 12 sites. It misses those by nearly a fifth of their range, so the shift isn't given as a value.", "The remaining notes are on the crystal's structure and ground state.", "Another structure of this formula, one from Alexandria in space group C2/m too but with its atoms arranged differently, lies 67 meV per atom below the crystal."]}, "run_times": {"this_property": ["r²SCAN single point with electric field gradients (9 atoms, 2,888 k-points): 79 s on 16 vCPUs (Intel Xeon).", "r²SCAN single point with electric field gradients on a coarser k-mesh as a check (9 atoms, 1,296 k-points): 2.5 min on 4 vCPUs (Intel Xeon).", "r²SCAN single point (9 atoms, 605 k-points): 28 s on 16 vCPUs (Intel Xeon).", "Together these used 39 vCPU-minutes."]}}